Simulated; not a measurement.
{"formula": "CsIrGe", "space_group": "P4/nmm", "property": "relaxed structure and formation energy", "method": {"name": "r²SCAN+rVV10", "program": "our DFT code", "known_error": "On layered crystals in our tests, it missed measured formation enthalpies by 0.08 eV per atom and volumes by 1.9% on average. Its competing phases and elements may have used any of our builds. Put on one zero, their energies agreed within 0.13 meV per atom in nine of ten, but about one magnetic run in fifty ended in another state."}, "notes": ["A learned potential took the relaxation's first steps, and DFT finished it. No distortion of lower symmetry was looked for, except any that an order of spins or orbitals brings, so the crystal may be unstable against one.", "The values with spin–orbit coupling rest on a further run, with no atom moved and the spins started along c. All the others leave it out. In our tests on six compounds, our DFT code and VASP differed by 0.01 eV per atom on average in the coupling's effect on the formation energy.", "The hull is built from a list of measured and predicted phases of these elements, in the same method. Most of those were relaxed by a learned potential and then loosely by DFT, which in a few left the potential's cell as it was.", "In our tests the cohesive energies of 22 transition metals missed by 0.4 eV per atom on average, and a compound carries its elements' errors in proportion.", "The states at the Fermi level are averaged over about 0.1 eV.", "The formation energy is relative to bcc Cs, fcc Ir and diamond Ge.", "Our list of phases has no other structure of this formula, so none was compared."], "caution": "Some of these results are doubtful; see the notes after them.", "structure": {"origin_choice": 2, "cell": {"a": 4.137, "c": 12.356}, "sites": [["Cs", "2c", 0.25, 0.25, 0.2711], ["Ir", "2a", 0.75, 0.25, 0], ["Ge", "2c", 0.25, 0.25, 0.8935]], "relaxed_in": "r²SCAN+rVV10", "before_relaxation": {"source": "a calculated one from the Open Quantum Materials Database", "space_group": "P4/nmm", "origin_choice": 2, "cell": {"a": 4.195, "c": 12.376}, "sites": [["Cs", "2c", 0.25, 0.25, 0.2715], ["Ir", "2a", 0.75, 0.25, 0], ["Ge", "2c", 0.25, 0.25, 0.8928]]}}, "values": {"formation_energy_eV_per_atom": -0.315, "energy_above_hull_meV_per_atom": 0, "cohesive_energy_eV_per_atom": 4.46, "band_gap_eV": 0.0, "states_at_fermi_level_per_eV_per_atom": 0.35, "unenhanced_sommerfeld_coefficient_mJ_per_K2_per_mol_of_atoms": 0.83, "density_g_per_cm3": 6.25, "volume_Å3_per_atom": 35.24, "magnetic_order": "ferromagnetic", "kind_of_order_is_decided_in_this_method": false, "net_moment_μB_per_formula_unit": 0.11, "formation_energy_with_spin_orbit_eV_per_atom": -0.298, "band_gap_with_spin_orbit_eV": 0.0, "states_at_fermi_level_with_spin_orbit_per_eV_per_atom": 0.41, "dimensions_of_bonding": 2, "is_polar": false, "nearest_neighbours_Å": {"Ir–Ge": 2.45, "Cs–Ge": 3.56}, "neighbours": {"Cs": "4 Ge at 3.56 Å, 4 Ir at 3.94 Å and 4 Cs at 4.14 Å", "Ir": "4 Ge at 2.45 Å and 4 Ir at 2.93 Å", "Ge": "4 Ir at 2.45 Å and 4 Cs at 3.56 Å"}, "shortest_distances_of_other_pairs_Å": {"Ge–Ge": 3.93}, "lowest_mixture_of_other_formulas": [{"formula": "CsGe", "space_group": "P-43n", "share_of_atoms": 0.667, "formation_energy_eV_per_atom": -0.342, "structure_is_from": "the Materials Project"}, {"formula": "Ir", "share_of_atoms": 0.333}], "energy_above_that_mixture_meV_per_atom": -88}, "notes_on_the_results": {"notes": ["The strongest bonds, judged by their lengths, form layers, and the shortest contact between those is Cs–Cs at 6.37 Å.", "The relaxed crystal is itself among the listed phases, one from OQMD.", "The magnetic order is undecided, since the lowest states are too close to rank with confidence. DFT often gives a metal weak moments that the real one lacks, so this one's may not be real."]}, "run_times": {"relaxation_and_ground_state": ["The learned potential PET-MAD, first guess at the structure, which DFT may not use (6 atoms): 15 s on 4 vCPUs (AMD EPYC).", "Our DFT code, r²SCAN+rVV10 single point, 7 runs: from 8 s (6 atoms, 144 k-points, light settings) to 16 s (6 atoms, 144 k-points, spin-polarised, light settings) on 4 vCPUs, summing to 98 s.", "Our DFT code, r²SCAN+rVV10 single point, 2 runs (12 atoms, 72 k-points, spin-polarised, light settings): 13 to 20 s each on 16 vCPUs (Intel Xeon).", "Our DFT code, r²SCAN+rVV10 relaxation, 3 runs (6 atoms): from 9 s (243 k-points, 7 steps) to 19 s (432 k-points, spin-polarised, 6 steps) on 16 vCPUs (Intel Xeon), summing to 41 s.", "Our DFT code, r²SCAN+rVV10 single point with band energies (6 atoms, 432 k-points, bands at 121 k-points, spin-polarised): 23 s on 16 vCPUs (Intel Xeon).", "Our DFT code, r²SCAN+rVV10 single point with density of states (6 atoms, 147 k-points, 1,176-point k-mesh for the density of states, spin-polarised): 13 s on 16 vCPUs (Intel Xeon).", "Our DFT code, r²SCAN+rVV10+SOC single point with density of states (6 atoms, 147 k-points, 1,176-point k-mesh for the density of states): 16 s on 16 vCPUs (AMD EPYC).", "Together these used 41 vCPU-minutes."]}}